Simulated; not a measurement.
{"formula": "YMgZn2Ga2", "space_group": "P-3m1", "property": "plasma frequency and Fermi velocity", "method": {"name": "r²SCAN", "program": "The DFT code and BoltzTraP2 26.3.1", "known_error": "In our tests on 28 metals, its plasma frequencies missed the measured ones by 13% in the median and were mostly too high, most of all in the magnets Fe and FeSn, at 1.7 and 2.6 times the measured."}, "notes": ["BoltzTraP2 interpolated the bands from 606 irreducible k-points. The sums over the Fermi surface are at 300 K, without spin–orbit coupling. The plasma frequency is Drude's, unscreened. All electrons are taken to have one mean free path λ, which isn't calculated. Correlations that make electrons heavier are left out."], "structure": {"cell": {"a": 4.311, "c": 6.855}, "sites": [["Y", "1a", 0, 0, 0], ["Mg", "1b", 0, 0, 0.5], ["Zn", "2d", "1/3", "2/3", 0.2764], ["Ga", "2d", "1/3", "2/3", 0.7423]], "relaxed_in": "r²SCAN", "starting_structure": "a calculated one from the Alexandria database"}, "values": {"plasma_frequency_eV": 5.32, "rms_fermi_velocity_1e5_m_per_s": 8.62, "resistivity_times_mean_free_path_1e-16_ohm_m2": 15.4, "lowest_plasma_frequency_eV": 4.95, "highest_plasma_frequency_eV": 6.0, "resistivity_times_mean_free_path_along_best_axis_1e-16_ohm_m2": 12.4, "resistivity_times_mean_free_path_along_worst_axis_1e-16_ohm_m2": 17.5}, "ground_state": {"method": "r²SCAN", "program": "dft", "energy_above_hull_meV_per_atom": 15, "magnetic_order": "none"}, "notes_on_the_results": {"notes": ["The plasma frequency is 4.95 eV in the ab plane and 6.00 along c, with a root mean square of 5.32. On their own k-mesh, these sums have 0.27 states per eV and atom at the Fermi level.", "The resistivity times λ is 17.5 × 10⁻¹⁶ Ω m² in the ab plane and 12.4 along c, with a harmonic mean of 15.4."]}, "run_times": {"this_property": ["r²SCAN single point with band energies, 2 runs (6 atoms, 450 k-points): 15 s (bands at 94 k-points) and 20 s (bands at 238 k-points) on 4 vCPUs (AMD EPYC).", "r²SCAN single point with band energies, 3 runs (6 atoms, 450 k-points): from 8 s (bands at 320 k-points) to 13 s (bands at 606 k-points) on 16 vCPUs (AMD EPYC), summing to 30 s.", "BoltzTraP2, band interpolation and Boltzmann transport, 3 runs (6 atoms, 6 bands): from 13 s (94 irreducible k-points) to 17 s (606 irreducible k-points) on 4 vCPUs (AMD EPYC), summing to 44 s.", "Together these used 13 vCPU-minutes."]}}